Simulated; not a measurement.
{"formula": "RbNdMo2O8", "space_group": "Pbcn", "property": "orbital make-up of the electronic states", "method": {"name": "r²SCAN, with Löwdin's projections of the states", "program": "our DFT code", "known_error": "In our tests on 61 crystals, our DFT code and VASP agreed within 0.05 eV on a centre and 1 point on a share nine times in ten, but another choice of orbitals often changes a share by 10 to 60% of itself, and typically moves a centre by 0.1 eV, or by 0.3 for an early metal's d and 0.7 for a metal's p."}, "notes": ["Our DFT code projects the states on free atoms' orbitals, made orthogonal by Löwdin's method, and our own script averages over energy, so counts and shares are approximate.", "A shell's centre is the mean energy of the middle 80% of its filled states, over all its element's atoms, and its marks are the means around their 10% and 90% points. Its count includes its share of the bonds, so a formally empty shell has one too.", "What a shell has below the lowest energy that is counted, as in the 2s bands of N, O and F, is left out, so its count can be short.", "Energies are from the valence-band top, and states are counted down to −12 eV, or −17 for Rb 4p. A shell may have gaps between its marks, so its centre is a mean and needn't be a level. Weight in a distant band can pull a mark far out, and the centre too.", "The shares of the highest filled and the lowest empty state are means over any states that are degenerate with them. Those within 0.3 eV can differ, since a flatter band nearby can outweigh that state.", "The rest of the states lies in shells that aren't named, such as most elements' outer s, or in no orbital, as between the atoms. Most metals' empty p shells aren't projected on, so their neighbours' counts and shares take in part of that weight.", "The d shell of Nd is wide enough to take in part of the neighbours' states, so its weight in the filled states can be too high.", "These states are calculated without spin–orbit coupling, which would split Rb 4p.", "The remaining notes are on the crystal's structure and ground state.", "Nd is calculated as trivalent, with its 4f electrons held in the core, so their moment and levels are left out. Its PAW file is pslibrary's, regenerated with an added f projector that was set by agreement with VASP.", "The gap in r²SCAN is usually too narrow, but the 4f levels that are left out, above all Pr's and Tb's, can really lie inside a wide gap, and make the real one narrower still."], "values": {"filled_shells": {"Rb 4p": {"electrons_per_atom": 6.0, "centre_eV": -8.01, "lower_mark_eV": -8.1, "upper_mark_eV": -7.9}, "Nd 5d": {"electrons_per_atom": 1.1, "centre_eV": -2.73, "lower_mark_eV": -4.2, "upper_mark_eV": -0.8}, "Mo 4d": {"electrons_per_atom": 3.4, "centre_eV": -3.59, "lower_mark_eV": -4.2, "upper_mark_eV": -2.7}, "O 2p": {"electrons_per_atom": 4.8, "centre_eV": -1.86, "lower_mark_eV": -3.9, "upper_mark_eV": -0.4}}, "shares_within_0.3_eV_of_the_valence_band_top_percent": {"O 2p": 97, "Nd 5d": 1, "Mo 4d": 1, "the rest": 2}, "shares_within_0.3_eV_of_the_conduction_band_bottom_percent": {"Mo 4d": 56, "O 2p": 30, "Nd 5d": 8, "the rest": 6}, "shares_of_the_highest_filled_state_percent": {"O 2p": 98, "the rest": 1}, "shares_of_the_lowest_empty_state_percent": {"Mo 4d": 55, "O 2p": 25, "Nd 5d": 15, "the rest": 5}}, "structure": {"cell": {"a": 5.184, "b": 19.056, "c": 8.261}, "sites": [["Rb", "4c", 0, 0.2299, 0.25], ["Nd", "4c", 0, 0.9933, 0.25], ["Mo", "8d", 0.0197, 0.3995, 0.5158], ["O", "8d", 0.1034, 0.3156, 0.9748], ["O", "8d", 0.2348, 0.4091, 0.683], ["O", "8d", 0.2205, 0.4015, 0.3431], ["O", "8d", 0.2452, 0.4629, 0.0011]], "relaxed_in": "r²SCAN", "starting_structure": "a measured one from the Crystallography Open Database"}, "ground_state": {"method": "r²SCAN", "program": "our DFT code", "energy_above_hull_meV_per_atom": 0, "magnetic_order_without_4f_moments": "none"}, "notes_on_the_results": {"notes": ["The highest energy at which Rb 4p holds most of the states is −7.89 eV, and the next band begins 3.25 eV above that."]}, "run_times": {"this_property": ["Our DFT code, r²SCAN single point with density of states (48 atoms, 45 k-points, 231-point k-mesh for the density of states): 2.2 min on 16 vCPUs (AMD EPYC)."]}}